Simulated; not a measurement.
{"material": "amorphous SiO₂/largely crystalline HfO₂ with an oxide layer of 50% Ce and 50% W", "family": "dipole layers between amorphous silica and largely crystalline hafnia", "design": {"dopant": "Ce", "codopant": "W", "share": 50}, "added_cations_1e14_per_cm2": {"Ce": 3.63, "W": 3.63}, "method": "Learned potentials made this structure. NEP89 quenched the two films, and PET-MAD relaxed them, and then, with every mass set to 25 u, melted the middle of the stack at 5000 K, held it at 3200 K for 4.5 ps, cooled it to 1400 K in 9 ps and then to 100 K, and relaxed it. r²SCAN at 500 eV (PAW, Γ point, dipole correction) then relaxed it for up to 12 steps, towards 0.12 eV/Å. Atoms tagged 0 stayed where the potentials put them, and those tagged 2 moved as one body. The undoped stacks' and crystalline oxides' values were calculated beforehand in the DFT code, with the same PAW files. A threshold shift is the vacuum step of a blank, which is the same stack with a layer of HfO₂, less this stack's.", "check_against_measurements": "This method missed its check: for six elements, differences between mean shifts were 0.32 V off, where 0.25 was allowed and predicting no change gives 0.44. That supports a large change's direction, and not its size. The other quantities are unchecked. No measured shift was compared for Ce. No measured shift was compared for W.", "limits": "There is no silicon channel, gate metal or fixed charge, and the layer was put at the interface by hand. The potentials have no explicit long-range electrostatics. PET-MAD's energies favour large dipoles more than r²SCAN's do, so it probably exaggerates differences between layers. The slab's free faces can set its gap. The melt's height is fixed by an assumed volume for each oxide, which the added thickness mostly repeats.", "note": "This is one small glass. Its step scatters from glass to glass by 0.6 to 1.2 V, depending on the layer, so only the mean of many is a prediction. A state's shares are as the DFT code divides it among the atoms, and another division would give other shares.", "zero_of_the_shifts": "The blank only adds HfO₂ to HfO₂, which should shift nothing, yet its vacuum step lies 0.26 ± 0.05 V from that of the stack with no layer, for an unknown cause. So the zero of these shifts is unsure by about that much, and those from the blank were mostly more negative than the measured ones.", "threshold_shift_of_all_cells_V": {"mean": -0.465, "standard_error": 0.059, "cells": 124, "mean_from_the_stack_with_no_layer": -0.196}, "r2SCAN": {"vacuum_step_hafnia_less_silica_eV": -0.825, "slab_gap_eV": 1.138, "highest_filled_state_shares": {"O": 0.93, "Si": 0.0, "Hf": 0.02, "W": 0.0, "Ce": 0.04}, "lowest_empty_state_shares": {"O": 0.03, "Si": 0.0, "Hf": 0.0, "W": 0.0, "Ce": 0.96}, "threshold_shift_V": -0.265, "largest_force_left_eV_per_angstrom": 0.562, "dopants": {"Ce": {"effective_coordination_number": 4.16, "oxygen_bond_angstrom": 2.19, "share_of_its_oxygens_on_Si": 0.19, "share_of_its_oxygens_on_Hf": 0.67}, "W": {"effective_coordination_number": 4.21, "oxygen_bond_angstrom": 1.807, "share_of_its_oxygens_on_Si": 0.18, "share_of_its_oxygens_on_Hf": 0.47}}, "Si_O_Si_bridges": 44, "oxygens_on_one_Si": 8, "O_O_bonds": 0}, "structure_from_the_learned_potentials": {"cell_angstrom": [10.5, 10.5, 30.0], "elements": "O O O Si O O Si Si O O O O O O Si O O Si Si O O O Si O O Si Si Si Si O O O Si Si O O O O O O O O O Si O Si O O O O O O Si Si Si O Si O Si O Si O O Si O Si Si O O O O O O O Hf Hf O O O Hf O O O Hf O Hf Hf O O O O Hf O Hf O O Hf O Hf O Hf O O Hf O Hf O O O O O O Hf O O O O Hf Hf Hf O O O O O Hf O Hf O O O Hf Hf Hf O O Hf O Hf O O O O O W O O O Ce O O Ce O O O O O O W W O O Ce Ce O O O O W O O O", "tags": "0101010001001100011110011111000000101000011100110011001110000000111100112121111221111222211111112111122221221222211122112221111212112112212211211111111111111111111111111111", "positions_angstrom": [[1.491, 1.993, 8.657], [2.178, 4.488, 9.825], [9.067, 2.102, 5.151], [4.7, 7.366, 11.625], [9.126, 8.83, 7.309], [2.358, 7.203, 9.623], [10.117, 4.784, 8.033], [3.852, 3.66, 6.32], [1.049, 8.034, 7.375], [4.712, 8.244, 10.231], [8.272, 7.332, 5.308], [5.706, 0.946, 7.878], [7.525, 2.357, 9.305], [0.309, 10.113, 8.921], [5.2, 6.271, 6.935], [8.322, 10.027, 5.113], [3.523, 3.583, 7.88], [0.689, 0.991, 9.65], [2.404, 5.878, 10.602], [0.162, 4.65, 13.747], [8.081, 8.456, 11.277], [2.605, 4.09, 5.408], [10.39, 8.672, 8.311], [9.909, 1.867, 10.155], [9.385, 6.438, 12.099], [8.824, 3.064, 9.969], [7.5, 9.949, 11.339], [0.281, 6.071, 12.938], [1.323, 4.971, 5.782], [8.034, 4.657, 5.505], [4.728, 7.453, 5.929], [4.507, 6.543, 8.382], [7.152, 0.854, 8.629], [3.943, 8.838, 6.225], [2.364, 9.241, 16.052], [4.949, 4.838, 6.23], [9.745, 4.386, 9.538], [9.481, 3.463, 7.329], [6.614, 1.457, 5.432], [8.233, 0.871, 7.41], [0.058, 4.29, 5.043], [7.207, 10.252, 9.754], [1.266, 5.94, 11.689], [3.741, 7.806, 9.002], [1.112, 4.947, 7.41], [1.286, 8.006, 5.763], [1.952, 2.598, 12.803], [1.438, 0.72, 11.075], [4.82, 10.1, 5.798], [6.773, 6.34, 7.196], [8.434, 3.588, 11.474], [9.971, 7.694, 9.582], [9.26, 3.594, 5.712], [5.319, 1.043, 6.288], [2.674, 3.09, 9.168], [4.147, 8.413, 12.701], [2.69, 1.616, 11.755], [9.29, 6.03, 7.393], [9.034, 8.709, 5.684], [0.013, 8.662, 5.035], [8.076, 6.075, 6.312], [2.578, 8.879, 5.374], [1.52, 6.485, 5.285], [8.101, 0.973, 5.787], [6.147, 10.042, 12.187], [4.723, 9.927, 12.983], [8.926, 7.23, 10.73], [8.851, 6.658, 15.645], [3.565, 8.89, 7.804], [4.25, 2.17, 5.892], [3.74, 0.579, 12.388], [8.654, 0.375, 11.944], [6.901, 5.389, 24.259], [0.841, 10.338, 20.977], [4.189, 5.626, 24.359], [4.163, 9.394, 20.375], [9.254, 9.454, 14.982], [4.904, 7.386, 20.169], [7.03, 2.537, 17.378], [4.306, 1.724, 24.398], [8.213, 0.275, 24.401], [2.602, 8.791, 19.437], [4.806, 9.936, 18.454], [0.686, 8.698, 19.737], [5.0, 7.84, 16.651], [6.971, 7.317, 23.572], [1.407, 3.582, 22.79], [5.268, 7.339, 24.792], [10.487, 3.506, 24.378], [8.078, 1.722, 19.387], [2.507, 3.93, 21.088], [9.77, 1.137, 20.516], [0.398, 5.2, 19.153], [4.232, 9.706, 16.382], [8.381, 1.289, 22.05], [2.333, 6.697, 21.368], [9.564, 9.097, 24.194], [7.679, 4.031, 21.233], [6.734, 3.462, 19.46], [7.605, 6.68, 19.89], [8.021, 8.597, 20.405], [8.03, 8.075, 24.965], [8.316, 6.199, 22.428], [9.179, 5.126, 23.952], [5.696, 1.973, 22.965], [3.621, 2.552, 20.064], [2.72, 2.133, 23.317], [4.899, 5.413, 22.544], [9.381, 0.96, 16.946], [2.335, 5.039, 23.796], [2.984, 0.015, 24.558], [8.488, 9.03, 22.483], [6.391, 3.895, 22.81], [0.084, 2.384, 19.264], [3.274, 9.335, 22.284], [2.899, 3.285, 18.278], [10.262, 6.786, 24.438], [4.179, 8.953, 24.028], [1.402, 3.408, 14.844], [9.294, 2.85, 17.804], [4.636, 3.674, 24.873], [5.497, 0.034, 24.518], [8.024, 3.313, 23.857], [0.265, 1.753, 14.587], [3.029, 5.754, 18.797], [9.123, 5.52, 20.532], [1.546, 5.908, 16.592], [9.39, 1.818, 23.735], [8.49, 4.413, 18.822], [0.211, 0.369, 24.346], [5.124, 3.732, 20.853], [6.612, 0.394, 18.538], [6.833, 0.133, 22.893], [3.853, 5.726, 20.667], [4.901, 10.033, 14.542], [2.882, 7.367, 24.254], [1.693, 0.237, 22.825], [9.967, 7.419, 20.668], [1.299, 6.844, 23.047], [5.804, 8.788, 22.625], [0.333, 1.929, 22.214], [10.495, 5.065, 22.259], [0.841, 8.813, 23.161], [6.54, 10.183, 20.642], [7.974, 5.199, 15.264], [6.846, 10.32, 16.471], [0.694, 3.485, 16.836], [6.427, 5.285, 16.085], [6.026, 6.984, 18.124], [5.563, 4.813, 18.51], [7.209, 8.839, 18.554], [9.819, 1.885, 12.819], [0.166, 8.296, 17.862], [3.38, 2.318, 10.425], [5.317, 1.961, 19.068], [4.378, 1.263, 16.52], [3.808, 6.036, 11.393], [7.479, 4.868, 13.512], [7.117, 5.155, 11.674], [1.675, 4.814, 17.99], [8.024, 1.49, 14.339], [0.725, 7.243, 13.912], [4.843, 3.146, 16.758], [0.634, 8.072, 15.906], [5.858, 4.213, 11.088], [7.842, 6.079, 10.206], [9.362, 9.844, 19.637], [8.856, 3.821, 15.9], [8.36, 0.317, 15.633], [3.401, 0.808, 20.81], [3.243, 3.693, 15.38], [6.122, 6.704, 12.106]]}, "structure_after_r2SCAN": {"cell_angstrom": [10.5, 10.5, 30.0], "elements": "O O O Si O O Si Si O O O O O O Si O O Si Si O O O Si O O Si Si Si Si O O O Si Si O O O O O O O O O Si O Si O O O O O O Si Si Si O Si O Si O Si O O Si O Si Si O O O O O O O Hf Hf O O O Hf O O O Hf O Hf Hf O O O O Hf O Hf O O Hf O Hf O Hf O O Hf O Hf O O O O O O Hf O O O O Hf Hf Hf O O O O O Hf O Hf O O O Hf Hf Hf O O Hf O Hf O O O O O W O O O Ce O O Ce O O O O O O W W O O Ce Ce O O O O W O O O", "tags": "0101010001001100011110011111000000101000011100110011001110000000111100112121111221111222211111112111122221221222211122112221111212112112212211211111111111111111111111111111", "positions_angstrom": [[1.491, 1.993, 8.657], [2.215, 4.478, 9.871], [9.067, 2.102, 5.151], [4.701, 7.397, 11.658], [9.126, 8.83, 7.309], [2.356, 7.18, 9.628], [10.117, 4.784, 8.033], [3.852, 3.66, 6.32], [1.049, 8.034, 7.375], [4.677, 8.256, 10.254], [8.272, 7.332, 5.308], [5.706, 0.946, 7.878], [7.598, 2.359, 9.305], [0.187, 10.177, 8.766], [5.2, 6.271, 6.935], [8.322, 10.027, 5.113], [3.523, 3.583, 7.88], [0.689, 0.944, 9.586], [2.394, 5.88, 10.641], [0.048, 4.842, 13.785], [8.137, 8.604, 11.336], [2.605, 4.09, 5.408], [10.39, 8.672, 8.311], [9.996, 1.862, 10.254], [9.365, 6.569, 12.149], [8.887, 3.041, 10.007], [7.545, 10.099, 11.445], [0.268, 6.232, 12.965], [1.323, 4.971, 5.782], [8.034, 4.657, 5.505], [4.728, 7.453, 5.929], [4.507, 6.543, 8.382], [7.152, 0.854, 8.629], [3.943, 8.838, 6.225], [2.039, 9.591, 16.027], [4.949, 4.838, 6.23], [9.782, 4.371, 9.54], [9.481, 3.463, 7.329], [6.614, 1.457, 5.432], [8.233, 0.871, 7.41], [0.058, 4.29, 5.043], [7.204, 10.345, 9.842], [1.215, 5.954, 11.696], [3.733, 7.802, 9.01], [1.112, 4.947, 7.41], [1.286, 8.006, 5.763], [1.562, 2.253, 12.386], [1.649, 0.337, 10.735], [4.82, 10.1, 5.798], [6.773, 6.34, 7.196], [8.461, 3.65, 11.484], [9.978, 7.747, 9.612], [9.26, 3.594, 5.712], [5.319, 1.043, 6.288], [2.671, 3.082, 9.166], [4.219, 8.428, 12.781], [2.632, 1.39, 11.54], [9.29, 6.03, 7.393], [9.034, 8.709, 5.684], [0.013, 8.662, 5.035], [8.076, 6.075, 6.312], [2.578, 8.879, 5.374], [1.52, 6.485, 5.285], [8.101, 0.973, 5.787], [6.186, 10.117, 12.311], [4.728, 9.969, 13.033], [8.918, 7.345, 10.774], [8.765, 6.952, 15.227], [3.565, 8.89, 7.804], [4.25, 2.17, 5.892], [3.722, 0.544, 12.343], [8.656, 0.561, 12.09], [6.415, 5.638, 24.429], [0.311, 10.574, 21.12], [3.703, 5.875, 24.529], [3.581, 9.62, 20.496], [9.076, 9.738, 15.187], [4.396, 7.667, 20.362], [6.685, 3.095, 17.374], [3.82, 1.972, 24.568], [7.727, 0.523, 24.571], [2.04, 9.04, 19.54], [4.334, 10.148, 18.562], [0.108, 9.006, 19.759], [4.525, 8.071, 16.715], [6.484, 7.565, 23.742], [0.921, 3.831, 22.96], [4.781, 7.588, 24.962], [10.001, 3.755, 24.548], [7.558, 2.002, 19.451], [2.097, 4.194, 21.262], [9.242, 1.374, 20.698], [0.038, 5.526, 19.468], [3.907, 9.984, 16.407], [7.872, 1.548, 22.221], [1.851, 6.966, 21.541], [9.077, 9.345, 24.364], [7.234, 4.262, 21.408], [6.312, 3.766, 19.595], [7.054, 6.888, 20.145], [7.524, 8.789, 20.596], [7.543, 8.323, 25.135], [7.83, 6.448, 22.598], [8.693, 5.374, 24.122], [5.21, 2.221, 23.135], [3.254, 2.822, 20.241], [2.234, 2.381, 23.486], [4.413, 5.662, 22.714], [9.114, 1.325, 17.064], [1.849, 5.287, 23.966], [2.498, 0.264, 24.728], [8.002, 9.278, 22.653], [5.905, 4.143, 22.98], [-0.48, 2.721, 19.579], [2.788, 9.615, 22.439], [2.526, 3.626, 18.523], [9.776, 7.034, 24.608], [3.692, 9.202, 24.198], [0.913, 4.022, 15.472], [8.84, 3.168, 17.998], [4.15, 3.922, 25.043], [5.011, 0.282, 24.688], [7.538, 3.562, 24.027], [0.25, 2.268, 14.818], [2.676, 6.139, 18.932], [8.637, 5.772, 20.727], [1.02, 6.003, 16.748], [8.904, 2.067, 23.905], [8.071, 4.734, 19.019], [-0.275, 0.617, 24.516], [4.729, 4.008, 20.997], [6.164, 0.531, 18.798], [6.347, 0.382, 23.062], [3.372, 6.014, 20.896], [4.735, 10.181, 14.611], [2.396, 7.615, 24.424], [1.206, 0.485, 22.995], [9.442, 7.712, 20.732], [0.813, 7.092, 23.217], [5.318, 9.036, 22.795], [-0.156, 2.174, 22.391], [10.024, 5.333, 22.427], [0.355, 9.061, 23.331], [6.068, 10.43, 20.806], [7.824, 5.502, 15.245], [6.567, 10.689, 16.713], [0.334, 3.681, 17.371], [6.412, 5.84, 16.212], [5.465, 7.243, 18.271], [5.14, 5.06, 18.549], [6.717, 9.005, 18.737], [9.904, 2.145, 12.988], [-0.217, 8.525, 17.841], [3.414, 2.257, 10.362], [4.919, 2.243, 19.133], [4.02, 1.53, 16.562], [3.772, 6.081, 11.474], [7.297, 4.866, 13.56], [7.137, 5.195, 11.679], [1.3, 5.111, 18.317], [7.959, 1.781, 14.523], [0.797, 7.422, 13.898], [4.538, 3.416, 16.866], [0.383, 8.303, 15.887], [5.891, 4.294, 11.008], [7.867, 6.173, 10.242], [8.803, 10.121, 19.712], [8.835, 4.293, 16.07], [8.102, 0.578, 15.813], [2.937, 1.059, 20.881], [2.825, 4.038, 15.558], [6.138, 6.746, 12.1]]}, "run_times": ["melt and quench of 2 cells with the learned potential PET-MAD, 64 runs (172 atoms): 3,196 to 5,453 s each on 4 vCPUs (AMD EPYC).", "r²SCAN relaxation, 128 runs (172 atoms): 432 to 8,788 s each on 16 vCPUs (AMD EPYC, Intel Xeon).", "HSE06 single point, 4 runs (172 atoms): 599 to 1,943 s each on 16 vCPUs (AMD EPYC, Intel Xeon)."]}